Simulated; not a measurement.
{"series": "Knocking Mo, kicked with all its shared ligands, off bare Mo(100), along the normal, after a modification (8 in the cell, or 10.1 per nm²)", "what_changes": "the modifier, and with it the site", "about": "These values are gathered from the members' own records, and the series may have further members that aren't given here. A pair of members is compared in the methods that have both. The methods disagree on it if two put it in opposite orders, each by more than any stated margin, and it's otherwise too close to tell if one is within that margin. Signs are counted likewise. A percentage is null where the mean size is within the margin. Agreement between methods doesn't show that they're right.", "quantities": [{"quantity": "the least kick that takes it off, in eV", "methods_and_checks": ["Molecular dynamics in r²SCAN in VASP, on few k-points, with each threshold found to within 3%. Where surfaces are compared, each has one site, chosen for its few bonds to the host, and beside a foreign atom if any is. It needn't be the easiest site. A group's atoms all get the same velocity, and the threshold for a recoil of just one of them could be quite different. A sample was searched again in other functionals. Three thresholds in r²SCAN were checked against electron-beam damage. A threshold's largest part is the energy to free an atom, which was checked by 24 elements' cohesive energies, without zero-point or spin–orbit terms. In r²SCAN those are a mean of 0.36 eV (6%) off, and the differences between elements 0.51 eV (25%), of which 94% have the right sign. The three thresholds meet the marks that were set beforehand, but those differences miss theirs, of 20%, so a comparison between elemental solids is rough."], "members": [{"member": "added Cl: MoCl₂ from atom 24, with 11 bonds to Mo", "note": "Its own record lists doubts.", "r²SCAN": 6.04}, {"member": "added F: MoF₂ from atom 32, with 11 bonds to Mo", "note": "Its own record lists doubts.", "r²SCAN": 7.99}]}, {"quantity": "the frozen removal energy, in eV", "methods_and_checks": ["In VASP, on few k-points. The energy to take the kicked atoms far away with every atom frozen, theirs and the slab's, as single points on the r²SCAN structure. The slab and the free atoms are each neutral, and each the lowest that a few starting spins led to. The other methods start from r²SCAN's electronic states, and only rVV10 has long-range dispersion. Nothing relaxes, so it's more than a desorption energy. It can't be measured."], "members": [{"member": "added Cl: MoCl₂ from atom 24, with 11 bonds to Mo", "note": "Its own record lists doubts.", "r²SCAN": 7.08, "r²SCAN+rVV10": 7.89, "PBEsol": 8.61, "RPBE": 5.77}, {"member": "added F: MoF₂ from atom 32, with 11 bonds to Mo", "note": "Its own record lists doubts.", "r²SCAN": 8.04, "r²SCAN+rVV10": 8.6, "PBEsol": 9.21, "RPBE": 6.89}], "agreement": {"margin": 0.1, "all methods": {"on_each_member's_sign": {"agree": 2, "disagree": 0}, "on_each_pair's_order": {"agree": 1, "disagree": 0}}, "r²SCAN+rVV10 against r²SCAN": {"on_each_member's_sign": {"agree": 2, "disagree": 0}, "on_each_pair's_order": {"agree": 1, "disagree": 0}, "mean_difference": 0.685, "mean_absolute_difference_as_percent_of_the_mean_size": 9.1, "mean_absolute_difference_in_changes_between_members_as_percent_of_their_mean_size": 26.0}, "PBEsol against r²SCAN": {"on_each_member's_sign": {"agree": 2, "disagree": 0}, "on_each_pair's_order": {"agree": 1, "disagree": 0}, "mean_difference": 1.35, "mean_absolute_difference_as_percent_of_the_mean_size": 17.9, "mean_absolute_difference_in_changes_between_members_as_percent_of_their_mean_size": 37.5}, "RPBE against r²SCAN": {"on_each_member's_sign": {"agree": 2, "disagree": 0}, "on_each_pair's_order": {"agree": 1, "disagree": 0}, "mean_difference": -1.23, "mean_absolute_difference_as_percent_of_the_mean_size": 16.3, "mean_absolute_difference_in_changes_between_members_as_percent_of_their_mean_size": 16.7}}}]}